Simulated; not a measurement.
{"formula": "CaCo2SiAs", "space_group": "I4mm", "property": "Bader charges", "method": {"name": "r²SCAN, with Bader's analysis of the density", "program": "our DFT code", "known_error": "In our tests on over 100 crystals, our DFT code's and VASP's mean charges of an element differed by 0.01 e in the median, and by about 0.3 e at most, in perchlorates, where our DFT code's match a calculation with all the electrons."}, "notes": ["A Bader charge is not an oxidation state: in a salt it's usually smaller, and in an alloy it also counts how the atoms share the space.", "Our own script averages the atoms' charges, and gives any maximum of the density on a bond between two like atoms of a non-metal or metalloid to those atoms.", "Electrons between the atoms, as in an electride, count as an atom's unless the density has a maximum there.", "The remaining notes are on the crystal's structure and ground state.", "r²SCAN puts the magnetic metals Cr, Fe and Co too low in energy beside many of their compounds, so one that has been made can seem unstable, most of all where that element is among its competing phases.", "r²SCAN can give a metal moments that are too large, or that the real one lacks, and can choose the wrong order."], "caution": "The crystal's structure or ground state is in some doubt; see the notes after the results.", "structure": {"cell": {"a": 3.928, "c": 9.964}, "sites": [["Ca", "2a", 0, 0, 0], ["Co", "4b", 0, 0.5, 0.2463], ["Si", "2a", 0, 0, 0.6367], ["As", "2a", 0, 0, 0.3709]], "relaxed_in": "r²SCAN", "starting_structure": "a calculated one from the Open Quantum Materials Database"}, "values": {"mean_charges_e": {"Ca": 1.39, "Co": -0.29, "Si": 0.01, "As": -0.82}, "mean_basin_volumes_Å3": {"Ca": 12.6, "Co": 13.8, "Si": 16.1, "As": 20.7}}, "ground_state": {"method": "r²SCAN", "program": "our DFT code", "energy_above_hull_meV_per_atom": 122, "magnetic_order": "antiferromagnetic"}, "notes_on_the_results": {"notes": ["The remaining notes are on the crystal's structure and ground state.", "In its magnetic order, a distortion strains the crystal by up to 1.1%, which is averaged out in the structure that is given."]}, "run_times": {"this_property": ["Our DFT code, r²SCAN single point with Bader charges (10 atoms, 600 k-points, spin-polarised): 46 s on 16 vCPUs (AMD EPYC)."]}}